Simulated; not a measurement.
{"formula": "ZrTiNi2", "space_group": "P2_1/m", "property": "orbital make-up of the electronic states", "method": {"name": "r²SCAN, with Löwdin's projections of the states", "program": "our DFT code", "known_error": "In our tests on 61 crystals, our DFT code and VASP agreed within 0.05 eV on a centre and 1 point on a share nine times in ten, but another choice of orbitals often changes a share by 10 to 60% of itself, and typically moves a centre by 0.1 eV, or by 0.3 for an early metal's d and 0.7 for a metal's p."}, "notes": ["Our DFT code projects the states on free atoms' orbitals, made orthogonal by Löwdin's method, and our own script averages over energy, so counts and shares are approximate.", "A shell's centre is the mean energy of the middle 80% of its filled states, over all its element's atoms, and its marks are the means around their 10% and 90% points. Its count includes its share of the bonds, so a formally empty shell has one too.", "Energies are from the Fermi level, and states are counted down to −12 eV, or −17 for Zr 4d and Ti 3d. A shell may have gaps between its marks, so its centre is a mean and needn't be a level. Weight in a distant band can pull a mark far out, and the centre too.", "Densities of states are of both spins, and are converged to about 5%, except beside narrow peaks and in dips. Those at the Fermi level are averaged over about 0.1 eV, so beside a steep edge they take in its tail.", "The rest of the states lies in shells that aren't named, such as most elements' outer s, or in no orbital, as between the atoms. Most metals' empty p shells aren't projected on, so their neighbours' counts and shares take in part of that weight."], "caution": "The crystal's structure or ground state is in some doubt; see the notes after the results.", "structure": {"cell": {"a": 5.166, "b": 3.996, "c": 6.258, "beta": 111.38}, "sites": [["Zr", "2e", 0.2184, 0.25, 0.4172], ["Ti", "2e", 0.2232, 0.25, 0.9231], ["Ni", "2e", 0.6621, 0.25, 0.2706], ["Ni", "2e", 0.6744, 0.25, 0.827]], "relaxed_in": "r²SCAN", "starting_structure": "a calculated one from the Alexandria database"}, "values": {"filled_shells": {"Zr 4d": {"electrons_per_atom": 3.2, "centre_eV": -2.24, "lower_mark_eV": -4.2, "upper_mark_eV": -0.4}, "Ti 3d": {"electrons_per_atom": 2.9, "centre_eV": -2.05, "lower_mark_eV": -4.0, "upper_mark_eV": -0.3}, "Ni 3d": {"electrons_per_atom": 8.8, "centre_eV": -2.47, "lower_mark_eV": -3.6, "upper_mark_eV": -1.4}}, "states_at_the_fermi_level_per_eV_per_atom": 0.61, "mean_states_per_eV_per_atom_in_ranges_from_the_fermi_level": {"−1.5 to 0 eV": 0.77, "−0.3 to 0 eV": 0.69, "0 to 0.3 eV": 0.63, "0 to 1.5 eV": 1.03}, "shares_at_the_fermi_level_percent": {"Ti 3d": 31, "Zr 4d": 28, "Ni 3d": 20, "the rest": 21}, "states_at_the_fermi_level_per_eV_per_atom_of_its_element": {"Zr 4d": 0.68, "Ti 3d": 0.75, "Ni 3d": 0.24}}, "ground_state": {"method": "r²SCAN", "program": "our DFT code", "energy_above_hull_meV_per_atom": 5, "magnetic_order": "none"}, "notes_on_the_results": {"notes": ["Within 1.5 eV of the Fermi level the density of states, per eV and atom and averaged over about 0.1 eV, is highest (1.44) at +1.10 eV. Within 1.5 eV of the Fermi level it is lowest (0.61) at the Fermi level.", "The remaining notes are on the crystal's structure and ground state.", "Learned potentials relaxed some other structures of this formula and put them higher, and DFT didn't calculate them, so one may still be lower."]}, "run_times": {"this_property": ["Our DFT code, r²SCAN single point with density of states (8 atoms, 432 k-points, 2,618-point k-mesh for the density of states): 32 s on 16 vCPUs (AMD EPYC)."]}}